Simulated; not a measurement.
{"formula": "Mg3In2Se6", "space_group": "R3", "property": "lattice thermal conductivity", "of": {"temperature_K": 600}, "method": {"name": "the phonons' Boltzmann equation with three-phonon, four-phonon and isotope scattering, and wave-like tunnelling between branches, on forces from r²SCAN+rVV10", "program": "The DFT code, phono3py 4.13 and FourPhonon 1.3, with our own scripts for the force constants", "known_error": "In our test of r²SCAN near 300 K on 44 crystals that are bonded in three dimensions, it lay typically 13% above single crystals' measured values and 50% above polycrystals', and one in ten was off by a factor of 2."}, "notes": ["The crystal is taken as perfectly ordered, and any mixing of its elements on one kind of site, as in a solid solution, would usually lower the conductivity, and greatly if their masses differ widely.", "The conductivity is a mean over directions, for the perfect lattice as it is at 0 K, whether or not that survives to this temperature.", "The force constants were fitted to the forces in 128 randomly displaced supercells, with Born charges found by perturbation theory with r²SCAN.", "The strongest bonds set the cubic forces' share, which says little of a loosely held atom.", "The carriers' medians are weighted by the heat that each mode carries, and that of the free path needn't be the product of the other two. These medians follow whichever modes still carry the heat, so more scattering can raise them.", "Branches are counted from the lowest at each wavevector.", "The phonons' mesh has 729 wavevectors, and a listed mode's share of the heat is that of all its equivalent wavevectors together. The modes nearest Γ also stand for the longer waves that the mesh misses, so their shares, and those of the lowest frequencies, depend on the mesh. The four-phonon rates are sampled at random, so the lifetime and share of a mode that is scattered mostly that way can be far off.", "Tunnelling between branches is in the conductivity, and is left out of the shares of the heat and of the medians.", "An element's sites are numbered in the order in which the structure lists them.", "Wavevectors q are in the reciprocal axes of the conventional cell.", "The remaining notes are on the crystal's structure and ground state.", "The gap in r²SCAN+rVV10 is typically 20 to 30% too narrow, by our tests."], "values": {"conductivity_W_per_m_K": 1.6, "conductivity_by_axis_W_per_m_K": {"a": 1.5, "b": 1.5, "c": 1.8}, "isotopically_pure_conductivity_W_per_m_K": 1.6, "conductivity_in_100_nm_grains_W_per_m_K": 1.1, "conductivity_by_axis_within_one_100_nm_grain_W_per_m_K": {"a": 1.1, "b": 1.1, "c": 1.2}, "frequency_below_which_heat_is_carried_in_100_nm_grains_cm-1": {"50%": 34, "90%": 94}, "percent_of_heat_by_the_lowest_three_branches_in_100_nm_grains": 72, "lattice_thermal_diffusivity_mm2_per_s": 1.1, "isochoric_heat_capacity_MJ_per_m3_K": 1.47, "heat_carriers": {"median_free_path_nm": 38, "median_speed_km_per_s": 1.7, "median_lifetime_ps": 22, "percent_of_heat_capacity_that_carries_half_the_heat": 0.74}, "frequency_below_which_heat_is_carried_cm-1": {"50%": 28, "90%": 75}, "percent_of_heat_by_frequency_cm-1": {"0 to 20": 26, "20 to 40": 47, "40 to 60": 12, "60 to 80": 6, "80 to 100": 3, "100 to 120": 1, "over 120": 4}, "percent_of_heat_by_branch": {"1": 29, "2": 33, "3": 19, "4": 3, "5": 1, "6": 2, "7 to 33": 13}, "modes_that_carry_the_most_heat": [{"branch": 2, "at": "q = (1/9, 0, 0)", "equivalent_wavevectors": 6, "frequency_cm-1": 12, "speed_km_per_s": 1.9, "lifetime_ps": 98, "percent_of_heat": 5.0}, {"branch": 1, "at": "q = (1/9, 0, 0)", "equivalent_wavevectors": 6, "frequency_cm-1": 10, "speed_km_per_s": 1.8, "lifetime_ps": 95, "percent_of_heat": 4.3}, {"branch": 3, "at": "q = (1/9, 0, 0)", "equivalent_wavevectors": 6, "frequency_cm-1": 20, "speed_km_per_s": 3.1, "lifetime_ps": 31, "percent_of_heat": 4.2}, {"branch": 3, "at": "q = (1/9, 0, 1/3)", "equivalent_wavevectors": 6, "frequency_cm-1": 28, "speed_km_per_s": 3.1, "lifetime_ps": 23, "percent_of_heat": 2.7}, {"branch": 3, "at": "q = (0, 1/9, 1/3)", "equivalent_wavevectors": 6, "frequency_cm-1": 28, "speed_km_per_s": 3.1, "lifetime_ps": 23, "percent_of_heat": 2.6}, {"branch": 2, "at": "q = (1/9, 0, 1/3)", "equivalent_wavevectors": 6, "frequency_cm-1": 17, "speed_km_per_s": 2.1, "lifetime_ps": 45, "percent_of_heat": 2.4}, {"branch": 1, "at": "q = (1/9, 0, 1/3)", "equivalent_wavevectors": 6, "frequency_cm-1": 15, "speed_km_per_s": 1.8, "lifetime_ps": 59, "percent_of_heat": 2.2}, {"branch": 2, "at": "q = (0, 1/9, 1/3)", "equivalent_wavevectors": 6, "frequency_cm-1": 17, "speed_km_per_s": 2.2, "lifetime_ps": 40, "percent_of_heat": 2.2}], "heat_capacity_weighted_anharmonic_linewidth_percent_of_frequency": 3.4, "that_linewidth_without_four_phonon_scattering_percent": 2.1, "cubic_forces_at_classical_thermal_displacements_percent_of_harmonic": 30, "four_phonon_percent_of_heat_carrying_phonons_scattering": 18, "tunnelling_percent_of_conductivity": 8}, "structure": {"cell": {"a": 7.226, "c": 20.198}, "sites": [["Mg", "9b", 0.0021, 0.3171, 0], ["In", "3a", 0, 0, 0.1636], ["In", "3a", 0, 0, 0.4993], ["Se", "3a", 0, 0, 0.2941], ["Se", "3a", 0, 0, 0.6287], ["Se", "3a", 0, 0, 0.9525], ["Se", "9b", 0.0223, 0.3542, 0.4614]], "relaxed_in": "r²SCAN+rVV10", "starting_structure": "a calculated one, made by putting other elements into a structure from the Materials Project or the Crystallography Open Database and relaxing it with the learned potential PET-OMat"}, "ground_state": {"method": "r²SCAN+rVV10", "program": "dft", "energy_above_hull_meV_per_atom": 39, "magnetic_order": "none"}, "notes_on_the_results": {"notes": ["The conductivity would be 22% higher without four-phonon scattering, and 1% lower in the relaxation-time approximation.", "Our own correction for the longest sound waves, which phono3py's mesh samples poorly, gives 13% of the conductivity.", "The grains' walls are taken to scatter every phonon. The conductivity in grains includes 0.14 W/(m K) of tunnelling, which was calculated again with the walls' scattering added to the modes' widths. The values by axis within one grain include tunnelling.", "Tunnelling isn't calculated again for the mean values without four-phonon scattering and with one isotope of each element, but is held at 0.13 W/(m K).", "By the fitted force constants, the lowest optical mode at Γ is 47 cm⁻¹, moving the atoms mostly perpendicular to c, with 65% of its kinetic energy on Se (25% on Se4 and 23% on Se3), 21% on In (11% on In1) and 14% on Mg; and the lowest mode of the waves that double the cell, at q = (0, 0, 3/2), is 34 cm⁻¹, moving the atoms mostly perpendicular to c, with 50% of its kinetic energy on Se (48% on Se4) and 49% on In (25% on In2 and 24% on In1). Under 40 cm⁻¹ the fit can be off by tens of cm⁻¹, and can hide a weak instability. A mode can be low because its atoms are heavy, so these shares needn't show which atom is held most loosely.", "A separate calculation of its harmonic spectrum, by frozen waves, found no imaginary mode at its own wavevectors."]}, "run_times": {"this_property": ["Drawing of randomly displaced supercells: 2 s on 4 vCPUs (Intel Xeon).", "r²SCAN+rVV10 single point, 99 runs: from 14 s (33 atoms, 6 k-points) to 2.0 min (55 atoms, 6 k-points) on 4 vCPUs, summing to 77 min.", "r²SCAN+rVV10 single point, 33 runs: from 8 s (33 atoms, 2×2×2 k-mesh) to 31 s (55 atoms, 2×2×2 k-mesh) on 16 vCPUs, summing to 10 min.", "r²SCAN DFPT permittivity and Born charges with their ground state (11 atoms, 4×4×4 k-mesh, further k-points of its own for the field's response): 4.0 min on 4 vCPUs (AMD EPYC).", "phono3py and FourPhonon, phonon Boltzmann transport with three-phonon scattering and randomly sampled four-phonon processes, after a fit of force constants to given forces (11 atoms, 729 three-phonon q-points): 4.3 min on 16 vCPUs (AMD EPYC).", "Together these used 9.3 vCPU-hours."]}}